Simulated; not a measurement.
{"formula": "PtS", "space_group": "P4_2/mmc", "property": "electric field gradients and quadrupole couplings", "method": {"name": "r²SCAN", "program": "dft", "known_error": "In our tests on 74 crystals, 83 quadrupole couplings of various elements lay typically 10% from the measured ones, and within 25% four times in five, though small ones can be far off."}, "notes": ["The gradients are for atoms at rest. Vzz is the tensor's principal value of largest size. A coupling is the size of eQVzz/h, for the isotope's tabulated quadrupole moment Q (Stone, IAEA, INDC(NDS)-0833, 2021).", "Spin–orbit coupling is left out, which can move the gradients at and beside Pt. In our tests it moved some heavy elements' by next to nothing, and Bi's in Bi₂Se₃ by over half."], "caution": "The crystal's structure or ground state is in some doubt; see the notes after the results.", "structure": {"cell": {"a": 3.495, "c": 6.112}, "sites": [["Pt", "2c", 0, 0.5, 0], ["S", "2e", 0, 0, 0.25]], "relaxed_in": "r²SCAN", "starting_structure": "a measured one from the Crystallography Open Database"}, "values": {"sites": {"Pt": {"Vzz_1e21_V_per_m2": null}, "S": {"Vzz_1e21_V_per_m2": 2.51, "asymmetry": 0.0, "Vzz_axis": "along c", "isotope": "33S", "quadrupole_coupling_size_MHz": 4.22, "highest_NQR_line_MHz": 2.11}}}, "ground_state": {"method": "r²SCAN", "program": "dft", "energy_above_hull_meV_per_atom": 0, "magnetic_order": "none"}, "notes_on_the_results": {"notes": ["In 10²¹ V/m², Vzz comes out as +12.3 (asymmetry 0.76) at Pt. That isn't given as a value, since it's what is left of large parts that cancel, on which our codes have disagreed.", "By Löwdin's projections, S's p orbital along the axis of Vzz holds 1.42 electrons, and the two across it 1.50 each on average. These counts move charge from anions to cations, so they compare only between sites with like neighbours, and to about 0.03 electron. So small an imbalance says little about the gradient.", "The remaining notes are on the crystal's structure and ground state.", "Learned potentials relaxed some other structures of this formula and put them higher, and DFT didn't calculate them, so one may still be lower.", "At its size, the gap in r²SCAN is typically 20 to 40% too narrow, by our tests, and can be under half the real one."]}, "run_times": {"this_property": ["r²SCAN single point with electric field gradients (4 atoms, 486 k-points): 4 s on 4 vCPUs (Intel Xeon).", "r²SCAN single point (4 atoms, 486 k-points): 4 s on 4 vCPUs (Intel Xeon).", "Together these used 32 vCPU-seconds."]}}